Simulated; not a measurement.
{"formula": "Mg5Ag2In2", "space_group": "Cmce", "property": "optical response and colour of a metal", "method": {"name": "r²SCAN", "program": "dft", "known_error": "In our tests on 21 metals, its reflectance near 633 nm missed the measured one by 4 percentage points in the median, but by 19 to 28 in copper, TiN and AuAl₂, and in an earlier test by 38 in VN."}, "notes": ["The spectrum is that of independent particles, without local fields or spin–orbit coupling. The free electrons' damping isn't calculated, but taken as 0.1 eV. The transitions between bands are smeared by 0.1 eV, and their lifetimes, which would smooth peaks and dips, are left out.", "A reflectance is a flat surface's at normal incidence, and the colour is that of its mirror reflection in daylight. They and ε are means over polarisations. The film is free-standing and has that mean ε, and the sunlight is AM1.5G. The sphere is far smaller than the wavelength, and a value for a range is a mean over photon energy.", "r²SCAN puts the filled d bands of Ag too high, so any transitions from them begin too low, in a true metal by some tenths of an eV.", "The lowest plasmon is taken as the first energy at which ε₁ rises through zero with an ε₂ under 2, or under 5 if that zero is sharp. The strongest peak of energy loss can lie far higher. Over 8 eV ε₁ often grazes zero, so the plasmon can be many eV wide, and another zero could have counted. Its energy hasn't been tested against measurement."], "values": {"unscreened_plasma_energy_of_free_electrons_eV": 5.78, "least_unscreened_plasma_energy_over_polarisations_eV": 5.27, "polarisation_of_plasmon_and_onset": "along a", "lowest_plasmon_eV": 10.17, "interband_onset_eV": null, "reflectance_percent": {"450 nm": 85, "550 nm": 85, "633 nm": 85, "650 nm": 84}, "permittivity_at_633_nm": {"ε1": -28, "ε2": 16}, "interband_ε2": {"0.5 eV": 142, "0.75 eV": 79, "1 eV": 56, "1.25 eV": 41, "1.5 eV": 29, "2 eV": 14, "3 eV": 4.3, "5 eV": 1.2}, "plasmonic_quality_−ε1/ε2_at_633_nm": 1.8, "colour_CIELAB": {"L*": 94, "a*": 0, "b*": 0, "C*": 0}, "sunlight_absorbed_by_an_opaque_piece_percent": 15, "daylight_through_a_10_nm_film_percent": 22, "width_of_hyperbolic_range_eV": 0.0, "absorption_of_a_small_sphere_in_water_um2_per_um3": {"400 to 700 nm": 7.6, "700 to 1350 nm": 1.8}, "mean_interband_ε2_from_800_to_2500_nm": 62}, "structure": {"cell": {"a": 14.536, "b": 7.393, "c": 7.444}, "sites": [["Mg", "4a", 0, 0, 0], ["Mg", "16g", 0.1223, 0.1634, 0.333], ["Ag", "8f", 0, 0.1338, 0.6336], ["In", "8d", 0.2125, 0, 0]], "relaxed_in": "r²SCAN", "starting_structure": "a calculated one from the Alexandria database"}, "ground_state": {"method": "r²SCAN", "program": "dft", "energy_above_hull_meV_per_atom": 99, "magnetic_order": "none"}, "notes_on_the_results": {"notes": ["The free electrons' plasma energy is 5.78 eV (6.3 along a, 5.3 along b and 5.7 along c). The plasmon is given for light polarised along a, where the crystal conducts best. With the transitions between bands, the lowest plasmon lies at 10.17 eV, where that polarisation's ε₁ rises through zero and ε₂, with the free electrons' part, is 0.52.", "For light polarised along a, the ε₂ of the transitions between bands is already over 1 at 0.3 eV, the lowest energy that is looked at, so no onset is given. A clear window, in which it stays under 1 just above the plasmon, is looked for only where the plasmon lies under 5 eV.", "At 633 nm, depending on the polarisation, it reflects 88% along a, 82% along b and 84% along c, a contrast of 5 points by the unrounded values.", "Between 0.5 and 5 eV, a small sphere of it in water absorbs with its most prominent peak at 4.99 eV, where its cross-section for each volume is 425 μm² per μm³ and ε is −3.3 + 1.1i for the polarisation that absorbs most. The sphere's plasmon needs ε₁ near −3.5 and a small ε₂."]}, "run_times": {"this_property": ["r²SCAN single point with independent-particle optics (18 atoms, 144 k-points, 36-point k-mesh for the optics, 231 bands, k·p interpolation between the k-points): 30 s on 16 vCPUs (AMD EPYC)."]}}